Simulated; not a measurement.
{"formula": "K2UTe3O12", "space_group": "R-3m", "property": "relaxed structure and formation energy", "method": {"name": "r²SCAN", "program": "dft", "known_error": "On compounds of Pa to Cm in our tests, with or without rVV10, it missed over 50 measured formation enthalpies by 0.07 to 0.08 eV per atom and 147 volumes by 2.2% on average. Its competing phases and elements may have used any of our builds. Put on one zero, their energies agreed within 0.13 meV per atom in nine of ten, but about one magnetic run in fifty ended in another state."}, "notes": ["A learned potential took the relaxation's first steps, and DFT finished it. No distortion of lower symmetry was looked for, except any that an order of spins or orbitals brings, so the crystal may be unstable against one.", "The values with spin–orbit coupling rest on a further run, with no atom moved and the spins started along c. All the others leave it out. With Pa to Cm we haven't tested the coupling's effect on the formation energy against measurement, and it can differ much between functionals and between programs.", "The hull is built from a list of measured and predicted phases of these elements, in the same method. Most of those were relaxed by a learned potential and then loosely by DFT, which in a few left the potential's cell as it was.", "In our tests the cohesive energies of Th to Cm missed by up to 1 eV per atom.", "The states at the Fermi level are averaged over about 0.1 eV.", "A label such as O1 counts that element's sites, in the structure's order.", "The formation energy is relative to bcc K, α-U, trigonal Te and O₂ molecules.", "Our list of phases has no other structure of this formula, so none was compared.", "A partly filled 5f shell has several states in r²SCAN, and a calculation can end in one that is up to 0.1 eV per atom above the lowest, with another gap and another ranking of the magnetic orders.", "The moments on uranium are the spins alone, without the orbital moment, which opposes the spin and is usually as large or larger. The real moments on uranium, and their order, may be quite different, or they may vanish.", "Uranium has no stable isotope, so this crystal is radioactive.", "r²SCAN can give a metal moments that are too large, or that the real one lacks, and can choose the wrong order."], "caution": "Some of these results are doubtful; see the notes after them.", "structure": {"cell": {"a": 7.329, "c": 18.93}, "sites": [["K", "6c", 0, 0, 0.3939], ["U", "3a", 0, 0, 0], ["Te", "9d", 0.5, 0, 0.5], ["O", "18h", 0.1315, 0.8685, 0.184], ["O", "18h", 0.1366, 0.8634, 0.9333]], "relaxed_in": "r²SCAN", "before_relaxation": {"source": "a calculated one from the Alexandria database", "space_group": "R-3m", "cell": {"a": 7.485, "c": 19.13}, "sites": [["K", "6c", 0, 0, 0.3959], ["U", "3a", 0, 0, 0], ["Te", "9d", 0.5, 0, 0.5], ["O", "18h", 0.1313, 0.8687, 0.1863], ["O", "18h", 0.1307, 0.8693, 0.9361]]}}, "values": {"formation_energy_eV_per_atom": -1.737, "energy_above_hull_meV_per_atom": 42, "cohesive_energy_eV_per_atom": 4.41, "band_gap_eV": 0.0, "states_at_fermi_level_per_eV_per_atom": 0.09, "unenhanced_sommerfeld_coefficient_mJ_per_K2_per_mol_of_atoms": 0.21, "density_g_per_cm3": 5.04, "volume_Å3_per_atom": 16.31, "magnetic_order": "antiferromagnetic", "kind_of_order_is_decided_in_this_method": false, "net_moment_μB_per_formula_unit": 0.0, "formation_energy_with_spin_orbit_eV_per_atom": -1.733, "band_gap_with_spin_orbit_eV": 0.0, "states_at_fermi_level_with_spin_orbit_per_eV_per_atom": 0.09, "dimensions_of_bonding": 3, "is_polar": false, "nearest_neighbours_Å": {"Te–O": 1.93, "U–O": 2.14, "K–O": 3.06}, "neighbours": {"K": "9 O (3 at 3.06 and 6 at 3.47 Å) [6 more O at 3.69 Å]", "U": "6 O at 2.14 Å [UO₆ octahedron]", "Te": "6 O (2 at 1.93 and 4 at 1.96 Å) [TeO₆ octahedron, angles 85 to 95°]", "O1": "2 Te at 1.96 Å (139° apart) and 2 K at 3.06 and 3.47 Å", "O2": "1 Te at 1.93 Å, 1 U at 2.14 Å and 1 K at 3.47 Å"}, "lowest_mixture_of_other_formulas": [{"formula": "KTe2O6", "space_group": "C2/m", "share_of_atoms": 0.5, "formation_energy_eV_per_atom": -1.263, "structure_is_from": "the Materials Project"}, {"formula": "K2UTeO7", "space_group": "Ama2", "share_of_atoms": 0.306, "formation_energy_eV_per_atom": -2.257, "structure_is_by_analogy": true}, {"formula": "UTeO5", "space_group": "Pbcm", "share_of_atoms": 0.194, "formation_energy_eV_per_atom": -2.354, "structure_is_from": "the Materials Project"}], "energy_above_that_mixture_meV_per_atom": 42}, "notes_on_the_results": {"notes": ["Through its 6 O, U shares corners with 6 Te. Through its 6 O, Te shares corners with 2 U and 4 Te (Te–O–Te 139°). That count leaves out K.", "The magnetic order is undecided, since the lowest states are too close to rank with confidence.", "Its Fermi level lies about 0.8 eV above a gap of about 1.8 eV, with 4 electrons between them for every 36 atoms. r²SCAN puts the filled 5f levels of uranium too high and the empty ones too low, which can close a gap. Such salts are usually insulators, so the real crystal may well have a gap."]}, "run_times": {"relaxation_and_ground_state": ["The learned potential PET-OMat, first guess at the structure, which DFT may not use (18 atoms): 12 s on 4 vCPUs (Intel Xeon).", "r²SCAN single point, 3 runs (18 atoms): from 14 s (3×3×3 k-mesh, spin-polarised) to 28 s (98 k-points, spin-polarised, light settings) on 4 vCPUs (Intel Xeon), summing to 58 s.", "r²SCAN single point, 8 runs: from 6 s (18 atoms, 128 k-points, spin-polarised, light settings) to 32 s (18 atoms, 400 k-points, spin-polarised) on 16 vCPUs, summing to 2.4 min.", "r²SCAN relaxation, 3 runs (18 atoms): from 24 s (5×5×5 k-mesh, 6 steps) to 2.0 min (5×5×5 k-mesh, spin-polarised, 7 steps) on 16 vCPUs, summing to 3.7 min.", "r²SCAN single point with band energies (36 atoms, 200 k-points, bands at 149 k-points, spin-polarised): 3.8 min on 16 vCPUs (Intel Xeon).", "r²SCAN single point with density of states (36 atoms, 32 k-points, 256-point k-mesh for the density of states, spin-polarised): 87 s on 16 vCPUs (Intel Xeon).", "r²SCAN+SOC single point with density of states (36 atoms, 32 k-points, 256-point k-mesh for the density of states): 1.8 min on 16 vCPUs (AMD EPYC).", "Together these used 3.6 vCPU-hours."]}}